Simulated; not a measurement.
{"formula": "Mn2FeN2", "space_group": "I4/mmm", "property": "band gap", "method": {"name": "HSE06, without phonons or spin–orbit coupling", "program": "dft", "known_error": "In our tests HSE06 left no gap in two magnets that are measured to have one of about 1 eV or more."}, "notes": ["The calculation keeps the crystal's symmetry, so it could miss a gap that needs orbitals or charges to order, or atoms to pair.", "The remaining notes are on the crystal's structure and ground state.", "r²SCAN can give a metal moments that are too large, or that the real one lacks, and can choose the wrong order.", "r²SCAN's large moments on Mn made several metals' volumes over 5% too large in our tests.", "r²SCAN puts the magnetic metals Cr, Fe and Co too low in energy beside many of their compounds, so this crystal's energy above the hull may be too high."], "caution": "Some of these results are doubtful; see the notes after them.", "values": {"band_gap_eV": 0.0}, "structure": {"cell": {"a": 2.942, "c": 11.865}, "sites": [["Mn", "4e", 0, 0, 0.3352], ["Fe", "2a", 0, 0, 0], ["N", "4e", 0, 0, 0.1586]], "relaxed_in": "r²SCAN", "starting_structure": "a calculated one from the Materials Project"}, "ground_state": {"method": "r²SCAN", "program": "dft", "energy_above_hull_meV_per_atom": 8, "band_gap_eV": 0.0, "magnetic_order": "antiferromagnetic"}, "notes_on_the_results": {"notes": ["HSE06's state is the lower of two that were found with the d or f orbitals filled differently, by 3 meV per atom.", "The remaining notes are on the crystal's structure and ground state.", "The crystal's relaxation began in space group Pmmn with 10 atoms in the primitive cell, and ended within 0.03 Å of the higher symmetry of space group I4/mmm.", "Learned potentials relaxed some other structures of this formula and put them higher, and DFT didn't calculate them, so one may still be lower."]}, "run_times": {"this_property": ["HSE06 single point with band energies, 2 runs (10 atoms, 243 k-points, bands at 7 k-points, spin-polarised): 25 to 49 s each on 16 vCPUs (AMD EPYC).", "PBEsol+U single point, 2 runs (10 atoms, 36 k-points, spin-polarised): 5 to 6 s each on 4 vCPUs (AMD EPYC).", "PBEsol+U search for the lowest filling of the orbitals (10 atoms, 36 k-points, spin-polarised, light settings): 30 s on 4 vCPUs (AMD EPYC).", "Together these used 22 vCPU-minutes."]}}